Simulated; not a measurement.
{"material": "amorphous In₅₁Sn₂₉Zn₁₂Ge₈ oxide", "nominal_atomic_percent": {"Ge": 3.05, "In": 19.43, "O": 61.9, "Sn": 11.05, "Zn": 4.57}, "how_its_cells_were_made": "The learned potential PET-MAD-S 1.6 cooled 6 melts of about 100 atoms (starting temperature 3300 to 4000 K) at 73 to 88 K/ps, with its pressure corrected to DFT's, to 45% of their starting temperature, and then to 300 K in a few ps. VASP, in r²SCAN+rVV10 without spin, then relaxed each glass's atoms and volume at 0 K. Springs kept the hot anions from pairing. So fast a quench leaves more disorder than a real glass has, and the composition may really crystallise or unmix.", "cell": "Number 3 of 6. One cell's values scatter about the glass's.", "atoms_in_the_cell": {"Ge": 3, "In": 18, "O": 60, "Sn": 11, "Zn": 5}, "structure": {"method": "A learned potential's quench, last relaxed in r²SCAN+rVV10 by our DFT code.", "cubic_cell_side_angstrom": 10.758, "positions_angstrom": {"Ge": [[3.67, 4.31, 1.09], [6.09, 2.65, 8.08], [0.35, 7.76, 8.7]], "In": [[6.91, 7.94, 4.1], [7.32, 7.65, 0.92], [6.41, 0.59, 1.98], [1.93, 4.12, 4.57], [2.93, 1.27, 2.29], [0.66, 2.22, 9.89], [9.3, 1.91, 1.43], [9.83, 5.01, 0.02], [1.59, 6.98, 1.33], [4.3, 8.96, 2.03], [4.01, 6.96, 6.61], [9.57, 8.37, 6.04], [2.64, 2.59, 7.27], [8.88, 3.12, 4.65], [9.65, 9.63, 2.98], [3.99, 8.1, 9.47], [3.61, 1.06, 10.02], [1.75, 8.52, 4.09]], "O": [[5.65, 6.42, 5.35], [7.31, 1.37, 7.83], [10.73, 5.86, 1.89], [3.14, 4.62, 2.74], [7.21, 6.21, 8.09], [5.81, 7.41, 10.2], [2.97, 5.95, 5.08], [10.12, 3.79, 8.76], [4.57, 0.16, 0.94], [9.83, 1.66, 3.49], [5.5, 0.56, 6.04], [8.45, 4.57, 3.16], [7.91, 5.56, 0.54], [0.52, 6.27, 9.89], [3.16, 7.33, 2.85], [2.48, 0.61, 5.92], [0.69, 8.83, 2.1], [5.16, 8.44, 7.67], [7.26, 1.8, 4.62], [10.64, 4.78, 4.76], [8.17, 9.67, 4.62], [0.3, 9.14, 7.4], [0.8, 2.86, 6.14], [3.35, 10.02, 8.94], [0.24, 10.06, 4.62], [8.66, 10.69, 1.47], [8.63, 7.74, 2.62], [1.69, 2.2, 3.63], [1.76, 0.81, 0.48], [6.02, 3.59, 6.58], [4.8, 1.18, 3.51], [2.92, 10.13, 3.3], [2.14, 7.51, 8.44], [2.31, 3.41, 9.25], [4.47, 1.97, 8.35], [6.68, 3.59, 9.38], [2.73, 5.53, 0.24], [7.27, 2.49, 1.63], [1.56, 1.07, 8.35], [9.48, 1.21, 6.26], [9.54, 1.24, 9.91], [3.59, 3.18, 5.53], [4.16, 5.88, 8.49], [5.3, 4.77, 0.71], [2.91, 8.44, 0.46], [6.09, 6.51, 2.59], [8.35, 6.75, 5.15], [8.0, 9.32, 7.18], [2.94, 8.84, 5.97], [0.07, 7.48, 4.58], [1.63, 5.05, 7.16], [6.38, 9.24, 1.99], [10.07, 6.79, 7.56], [8.09, 8.67, 9.99], [8.64, 4.09, 6.46], [0.07, 8.93, 10.0], [5.63, 4.1, 3.61], [10.65, 3.28, 0.78], [3.6, 2.62, 0.82], [5.07, 8.85, 4.22]], "Sn": [[2.05, 10.08, 7.46], [2.27, 5.4, 9.01], [10.44, 4.78, 6.95], [7.62, 0.31, 6.06], [6.84, 4.49, 1.97], [6.96, 8.11, 8.45], [5.4, 2.56, 4.93], [9.66, 6.18, 3.57], [4.11, 10.39, 4.98], [0.48, 1.23, 4.97], [4.47, 5.89, 3.73]], "Zn": [[9.07, 2.19, 8.13], [6.0, 5.38, 9.5], [1.36, 9.72, 0.46], [7.13, 5.43, 6.33], [9.24, 10.16, 10.15]]}}, "density": {"method": "The volume that VASP's r²SCAN+rVV10 gave after the learned potential's quench.", "known_error": "It was 4% from the measured density (root mean square) in 45 oxide glasses and dense films.", "g_per_cm3": 6.5}, "thermal_conductivity": {"method": "Calculated by the harmonic theory of Allen and Feldman, in r²SCAN+rVV10 without spin, by our plane-wave PAW DFT code. That relaxed the cell's atoms again at its volume, to 0.003 eV/Å, and found its force constants by perturbation theory, at 500 eV and Γ. They were interpolated to 4×4×4 wavevectors, with the long-ranged forces of the Born charges. A mode's diffusivity sums its couplings to the others by the heat flux, and we gave that sum's delta function a Gaussian's standard deviation of 1.1 meV, which is four spacings of the lower half of the modes. The modes have Bose–Einstein statistics, and the structure is frozen at every temperature. Anharmonicity, the long free paths of sound waves, any electrons' heat and a film's interfaces are left out.", "known_error": "It usually reads low, and it failed its check on films. For about 55 bulk oxide glasses at room temperature, it gave a median 0.8 of the measured value, and 0.65 to 1.1 for eight in ten. About a quarter of those were measured as diffusivities, which we multiplied by our own heat capacities. For 19 oxide and nitride films the median was 0.8 too, but that range was 0.5 to 1.6, and it predicted the changes between one laboratory's films no better than assuming none. In–Zn and In–Ga–Zn oxides read 0.45 to 0.75, and no oxide of Hf or Zr could be checked. Other temperatures are nearly unchecked, and the cold values can be much lower still, as Si₃N₄'s was at 100 K.", "at_300_k_w_per_m_k": 0.783, "along_x_y_and_z_at_300_k_w_per_m_k": [0.8, 0.804, 0.747], "by_temperature_w_per_m_k": {"100 K": 0.442, "150 K": 0.58, "200 K": 0.675, "250 K": 0.739, "300 K": 0.783, "400 K": 0.837, "500 K": 0.866, "600 K": 0.883}}, "dielectric_response": {"method": "Perturbation theory in r²SCAN+rVV10 by our DFT code, on a shifted 2×2×2 mesh, with the ions' part from the harmonic modes at Γ. One soft mode can dominate that part in a cell.", "known_error": "These weren't themselves checked against measurements. In 356 oxide cells both constants were a median 2% above those of a method in VASP, whose static constant erred by about 25% against measured oxides. That one was 1.6 to 1.8 times too high for five of nine films with much La or Zr, and only 0.4 to 0.6 of the four highest measured constants, those of Nb₂O₅, SrTa₂O₆, LaLuO₃ and a bismuth borate.", "electronic_dielectric_constant": 4.27, "static_dielectric_constant": 14.8, "mean_born_charges_e": {"Ge": 3.48, "In": 3.31, "O": -2.09, "Sn": 4.02, "Zn": 2.24}}, "run_times": ["r²SCAN+rVV10 relaxation, perturbation theory with a field and Allen–Feldman sums in our DFT code (97 atoms): 736 s on 16 vCPUs (Intel Xeon)."]}